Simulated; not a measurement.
{"formula": "Sc3AgC", "space_group": "Pm-3m", "property": "orbital make-up of the electronic states", "method": {"name": "r²SCAN, with Löwdin's projections of the states", "program": "our DFT code", "known_error": "In our tests on 61 crystals, our DFT code and VASP agreed within 0.05 eV on a centre and 1 point on a share nine times in ten, but another choice of orbitals often changes a share by 10 to 60% of itself, and typically moves a centre by 0.1 eV, or by 0.3 for an early metal's d and 0.7 for a metal's p."}, "notes": ["Our DFT code projects the states on free atoms' orbitals, made orthogonal by Löwdin's method, and our own script averages over energy, so counts and shares are approximate.", "A shell's centre is the mean energy of the middle 80% of its filled states, over all its element's atoms, and its marks are the means around their 10% and 90% points. Its count includes its share of the bonds, so a formally empty shell has one too.", "Energies are from the Fermi level, and states are counted down to −12 eV, or −17 for Sc 3d and C 2p. A shell may have gaps between its marks, so its centre is a mean and needn't be a level. Weight in a distant band can pull a mark far out, and the centre too.", "Densities of states are of both spins, and are converged to about 5%, except beside narrow peaks and in dips. Those at the Fermi level are averaged over about 0.1 eV, so beside a steep edge they take in its tail.", "The rest of the states lies in shells that aren't named, such as most elements' outer s, or in no orbital, as between the atoms. Most metals' empty p shells aren't projected on, so their neighbours' counts and shares take in part of that weight.", "The d shell of Sc is wide enough to take in part of the neighbours' states, so its weight in the filled states and at the Fermi level can be too high."], "caution": "The crystal's structure or ground state is in some doubt; see the notes after the results.", "values": {"filled_shells": {"Sc 3d": {"electrons_per_atom": 1.8, "centre_eV": -1.75, "lower_mark_eV": null, "upper_mark_eV": -0.2}, "Ag 4d": {"electrons_per_atom": 9.7, "centre_eV": -4.73, "lower_mark_eV": -4.9, "upper_mark_eV": -4.4}, "C 2p": {"electrons_per_atom": 3.6, "centre_eV": -2.44, "lower_mark_eV": -3.9, "upper_mark_eV": -1.4}}, "states_at_the_fermi_level_per_eV_per_atom": 0.6, "mean_states_per_eV_per_atom_in_ranges_from_the_fermi_level": {"−1.5 to 0 eV": 0.58, "−0.3 to 0 eV": 1.06, "0 to 0.3 eV": 0.48, "0 to 1.5 eV": 0.63}, "shares_at_the_fermi_level_percent": {"Sc 3d": 70, "C 2p": 2, "Ag 4d": 2, "the rest": 26}, "states_at_the_fermi_level_per_eV_per_atom_of_its_element": {"Sc 3d": 0.69, "Ag 4d": 0.068, "C 2p": 0.07}}, "structure": {"cell": {"a": 4.513}, "sites": [["Sc", "3c", 0, 0.5, 0.5], ["Ag", "1a", 0, 0, 0], ["C", "1b", 0.5, 0.5, 0.5]], "relaxed_in": "r²SCAN", "starting_structure": "a calculated one from the Open Quantum Materials Database"}, "ground_state": {"method": "r²SCAN", "program": "our DFT code", "energy_above_hull_meV_per_atom": 19, "magnetic_order": "ferromagnetic"}, "notes_on_the_results": {"notes": ["Part of Sc 3d lies far down, among the s bands, which pull its lower mark down to −5.7 eV, so that isn't given as a value.", "Within 1.5 eV of the Fermi level the density of states, per eV and atom and averaged over about 0.1 eV, is highest (1.30) at −0.20 eV. It stays above half of that from −0.38 to −0.03 eV. Within 1.5 eV of the Fermi level it is lowest (0.37) at −1.20 eV.", "The remaining notes are on the crystal's structure and ground state.", "The crystal lies 19 meV per atom above another structure of this formula, one from OQMD in space group I4/mcm.", "DFT often gives a metal weak moments that the real one lacks, so this one's may not be real."]}, "run_times": {"this_property": ["Our DFT code, r²SCAN single point with density of states (5 atoms, 8×8×8 k-mesh, 15×15×15 k-mesh for the density of states, spin-polarised): 36 s on 4 vCPUs (Intel Xeon)."]}}